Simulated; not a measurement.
{"formula": "AcSF", "space_group": "P4/nmm", "property": "point defect", "of": {"defect": "interstitial S"}, "method": {"name": "r²SCAN supercell at one k-point, searched from several starting structures in PBEsol, corrected for its size, and set against HSE06's band edges", "program": "VASP 6.6.1, with our DFT code for the band edges and the permittivity, and pydefect 0.10.1 for the correction", "known_error": "This sort of defect wasn't checked systematically, but donors' levels deeper than 0.1 eV were 0.4 eV from measured ones on average, and anion vacancies' 0.6 eV; formation energies were 0.5 eV off for Schottky and Frenkel pairs, nearly all in halides, and a like calculation of neutral oxygen vacancies was 0.8 eV off."}, "notes": ["Charges from +2 to −2 were calculated, in a supercell of 48 atoms whose images lie 11.0 Å apart. There, at one mean-value k-point, away from Γ, VASP relaxed 22 defect structures with PBEsol, and then, with r²SCAN, the best at each charge that the defect held. A relaxation stops, often at its first step in the second functional, once it is predicted to gain under 4 meV more in the first or 8 meV in the second, and that gain is counted. One that runs out of steps may have up to 50 meV left. The size correction (after Kumagai and Oba) uses a static permittivity of 15.4 to 15.9 by axis.", "F₂ is taken as no richer than at 1000 K and 1 bar, and all else is at 0 K.", "The remaining notes are on the crystal's structure and ground state.", "The gap in r²SCAN is typically 20 to 30% too narrow, by our tests."], "structure": {"origin_choice": 2, "cell": {"a": 4.218, "c": 7.1}, "sites": [["Ac", "2c", 0.25, 0.25, 0.2299], ["S", "2c", 0.25, 0.25, 0.6566], ["F", "2a", 0.75, 0.25, 0]], "relaxed_in": "r²SCAN", "starting_structure": "a guess, made by putting other elements into another crystal's structure, and relaxing or resizing it with learned potentials"}, "values": {"host_band_gap_eV": 2.92, "stable_charges": [2, 0], "further_charges_may_be_stable": true, "transition_levels": [{"charges": "+2/0", "above_valence_band_eV": 0.92, "below_conduction_band_eV": 2.0}], "formation_energy_with_fermi_level_at_valence_band_top_eV": {"+2": 0.45, "+1": 1.38, "0": 2.28, "-1": 5.92, "-2": 8.49}, "formation_energy_with_fermi_level_in_mid_gap_eV": 2.28, "growth_for_these_energies": {"favours_the_defect": "most", "chemical_potentials_from_elements_at_0_K_eV": {"S": 0.0}, "in_equilibrium_with": ["elemental S"]}, "opposite_growth": {"chemical_potentials_from_elements_at_0_K_eV": {"S": -4.04}, "in_equilibrium_with": ["solid Ac₂SF₄ from Alexandria", "solid AcS (structure by analogy)"], "adds_to_formation_energy_eV": 4.04}, "capture_of_a_carrier": {"charge_before": 2, "captures": "electron", "zero_phonon_line_eV": 1.99, "relaxation_energy_eV": 1.49, "mean_phonon_energy_meV": 30, "huang_rhys_factor": 49.1, "classical_barrier_to_nonradiative_capture_eV": 0.04, "emission_peak_if_radiative_eV": null, "emission_width_at_300_K_eV": null}}, "ground_state": {"method": "r²SCAN", "program": "our DFT code", "energy_above_hull_meV_per_atom": 0, "magnetic_order": "none"}, "notes_on_the_results": {"notes": ["Aligned by the mean electrostatic potential, HSE06's valence-band top lies 0.46 eV below r²SCAN's, and its conduction-band bottom 0.05 eV above r²SCAN's, whose gap is 2.41 eV with the supercell's settings. These values leave out spin–orbit coupling, which narrows the ground state's gap by 0.07 eV. Unless it is said below, a deep level stays put while those edges move, so its depth changes by that edge's shift.", "The level (+2/0) takes more than one electron at once, but there the charge +1 lies 0.01 eV higher, so near that a negative U isn't shown. No negative state was found to be stable in the gap (though the crossing (0/−2) lies only 0.19 eV inside the conduction band).", "At a charge of 0, it has 1 S at 2.04 Å, and one S atom has moved 0.9 Å away from it. At a charge of +2, it has 2 S at 2.04 to 2.14 Å.", "At a charge of −2 it or the atoms near it can rearrange, but the best such structure that was found misses being stable by 0.37 eV where it comes nearest: it has 4 Ac at 2.78 Å and 4 S at 2.82 Å.", "At a charge of +2 the defect can capture an electron from the conduction-band bottom, which frees 1.99 eV. The atoms then move, by 5.2 amu^½ Å in mass-weighted distance, and give 1.49 eV to phonons, so the emission peaks at 0.50 eV. Of that relaxation, 0.33 eV is the correction for the cell's size, mostly for the ions' polarisation beyond it. The motion and its forces are only those within the cell. By the forces that set off that motion, the phonons' mean energy is 30 meV, and so the Huang–Rhys factor is 49. That makes the band 0.50 eV wide at half its height in the cold, and 0.69 eV at 300 K. The two states' parabolas cross 0.04 eV up, which is the classical barrier to capture without light. Any error in HSE06's gap passes into these energies. This capture is at the level (+2/+1), 0.93 eV above the valence-band top and 1.99 eV below the conduction-band bottom. That isn't among the levels above, since the state at a charge of +1 misses being stable by 0.01 eV where it comes nearest. In that state, with one unpaired electron and 59% of the atoms' spin on two S, it has 1 S at 2.01 Å. Stiff modes rule the phonons' mean energy, so the Huang–Rhys factor is a lower bound. By these energies so much of what the capture frees goes to phonons that it would hardly give light, so its peak and width are only for information. In our tests in GaN, this method's emission peaks were 0.15 to 0.9 eV too low.", "Each charge's spin was chosen at a k-point that splits degenerate levels, and in PBEsol unless another came close there, so a higher one may be the true one. Only its likeliest places were calculated, so a lower one may have been missed. Only the nearest neighbours are listed, so longer bonds may be left out. HSE06 often makes so wide a gap too narrow, by a few tenths of an eV or, in the widest, by over 2 eV, so levels may lie further from one edge or both than is given, and one just inside the true gap may be missed. The edges' error also passes into the formation energies of charged states, and of those with a shallow or localised carrier."]}, "run_times": {"this_property": ["Our DFT code, r²SCAN single point (6 atoms, 64 k-points): 4 s on 4 vCPUs (Intel Xeon).", "Our DFT code, HSE06 single point with band energies (6 atoms, 64 k-points, bands at 1 k-point): 24 s on 16 vCPUs (AMD EPYC).", "Our DFT code, r²SCAN single point with band energies (6 atoms, 144 k-points, bands at 4 k-points): 7 s on 4 vCPUs (Intel Xeon).", "Our DFT code, r²SCAN DFPT Γ-point phonons, permittivity and Born charges with their ground state (6 atoms, 128 k-points, 128-point k-mesh for the field's response in a reduced basis, 864-point k-mesh for the sum of the electric susceptibility): 65 s on 16 vCPUs (Intel Xeon).", "pydefect, finite-size charge corrections, 20 runs: 1 to 3 s each on 4 vCPUs, summing to 44 s.", "Its runs, timed or not, include those on the perfect crystal, and any on an element, but not those behind its hull of competing phases."]}}